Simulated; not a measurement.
{"formula": "Mn3Ga", "space_group": "P6_3/mmc", "property": "dilute substitutional solute", "of": {"solute": "Al"}, "method": {"name": "r²SCAN supercell, relaxed in a fixed cell and corrected for its strain", "program": "dft", "known_error": "In pure non-magnetic metals, plain r²SCAN missed 22 measured heats of solution by 0.13 eV on average and up to 0.5, 32 changes of volume by 0.6 Å³ and up to 3.8, with transition metals' the worst, and 18 bindings with a vacancy by 0.07 eV and up to 0.2, and all three heats at saturation were 0.3 to 0.7 eV too high; no compound was checked; no magnet was checked in this functional."}, "notes": ["One atom of Al took the place of one of Ga or Mn in a ferrimagnetic supercell of 48 atoms that repeats every 9.3 Å, and the atoms were relaxed in the fixed cell. Each of three unlike sites was calculated.", "The remaining notes are on the crystal's structure and ground state.", "A real form can lie above another if it is made at high pressure or temperature. DFT can also misrank two forms, as r²SCAN puts rutile above anatase, and hcp Co above bcc.", "r²SCAN can give a metal moments that are too large, or that the real one lacks, and can choose the wrong order.", "r²SCAN's large moments on Mn made several metals' volumes over 5% too large in our tests."], "caution": "The crystal's structure or ground state is in some doubt; see the notes after the results.", "structure": {"cell": {"a": 5.526, "c": 4.393}, "sites": [["Mn", "6h", 0.8334, 0.6668, 0.25], ["Ga", "2c", "1/3", "2/3", 0.25]], "relaxed_in": "r²SCAN", "starting_structure": "a calculated one from the Materials Project"}, "values": {"replaces": "Ga", "heat_of_solution_from_its_element_eV": -0.65, "chemical_potential_of_the_replaced_atom_for_that_heat_from_its_element_eV": -0.61, "heat_of_solution_at_saturation_eV": 0.09, "change_of_volume_Å3_per_solute_atom": -0.1}, "ground_state": {"method": "r²SCAN", "program": "dft", "energy_above_hull_meV_per_atom": 19, "magnetic_order": "ferrimagnetic"}, "notes_on_the_results": {"notes": ["Its heat of solution on Ga is −0.65 eV, counted from fcc Al (space group Fm-3m), so dissolving it gives off heat. That is for the growth of the host that favours the solute most, with a chemical potential, counted from the element at 0 K, of −0.61 eV for Ga, in equilibrium with elemental Mn. The heat would be −0.23 eV on Mn and −0.21 eV on Mn, in the growth that favours each. So those differences needn't be site preferences. The Al prefers the site of Ga to that of Mn by 0.51 eV where the host is grown poorest in Ga, and the site of Ga to that of Mn by 0.17 eV where it is poorest in Mn. At saturation the heat on Ga is 0.09 eV, with chemical potentials, counted from the elements at 0 K, of −0.60 eV for Al and −0.47 eV for Ga, in equilibrium with solid Mn₃Al from our own calculations. That heat depends on how stable solid Mn₃Al really is, for which only a predicted structure was used. The higher the heat at saturation, the less dissolves.", "With the Al on Ga, relaxing moves the nearest atoms: 12 Mn by under 0.01 Å on average. The Al stays on the site, and as nearest neighbours has 12 Mn at 2.69 to 2.81 Å. By the cell's stress and the host's bulk modulus, each atom of Al would hardly change the crystal's volume, by −0.1 Å³. The Al has next to no moment. It leaves the crystal's net moment as it is.", "On Mn the Al would change the volume by −1.5 Å³, has a moment of 0.16 μB against the host's, and has 8 Mn at 2.68 to 2.74 Å and 4 Ga at 2.81 to 2.85 Å. On Mn it would change the volume by −1.3 Å³, has next to no moment, and has 8 Mn at 2.71 to 2.80 Å and 4 Ga at 2.71 to 2.79 Å.", "No site between the atoms was calculated. Each cell was relaxed again after the Al had been pushed 0.3 Å off its place, so that no symmetry could hold it. That gained no more than 0.02 eV. A lower form may still have been missed. Zero-point motion and the entropy of vibrations are left out.", "The remaining notes are on the crystal's structure and ground state.", "The crystal lies 19 meV per atom above another structure of this formula, one from the Materials Project in space group I4/mmm.", "A non-collinear magnetic order, of which none was calculated, is likely to be lower.", "In its magnetic order, a distortion strains the crystal by up to 2.4% and shifts atoms by up to 0.09 Å, which is averaged out in the structure that is given."]}, "run_times": {"this_property": ["Choice of a supercell: 2 s on 16 vCPUs (AMD EPYC).", "r²SCAN single point (8 atoms, 1,152 k-points, spin-polarised): 47 s on 4 vCPUs (AMD EPYC 9R45).", "r²SCAN single point, 5 runs (spin-polarised): from 21 s (8 atoms, 1,152 k-points) to 7.4 min (48 atoms, 192 k-points) on 16 vCPUs (AMD EPYC), summing to 16 min.", "r²SCAN relaxation in a fixed cell, 9 runs (48 atoms, 3×3×3 k-mesh, spin-polarised): from 69 s (3 steps) to 2.3 min (5 steps) on 16 vCPUs (AMD EPYC), summing to 16 min.", "Together these used 8.5 vCPU-hours.", "Its runs, timed or not, include those on the perfect crystal, but not any shared ones behind its elements' energies and its competing phases."]}}